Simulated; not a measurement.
{"formula": "YGaS3", "space_group": "Ama2", "property": "point defect", "of": {"defect": "interstitial H"}, "method": {"name": "r²SCAN+rVV10 supercell at one k-point, searched from several starting structures in PBEsol, corrected for its size, and set against HSE06's band edges", "program": "VASP 6.6.1, with our DFT code for the band edges and the permittivity, and pydefect 0.10.1 for the correction", "known_error": "Hydrogen's levels were 0.07 eV from measured ones on average in eight semiconductors; formation energies were 0.5 eV off for Schottky and Frenkel pairs, nearly all in halides, and a like calculation of neutral oxygen vacancies was 0.8 eV off."}, "notes": ["Charges from +1 to −1 were calculated, in a supercell of 50 atoms whose images lie 10.0 Å apart. There, at one mean-value k-point, away from Γ, VASP relaxed eleven defect structures with PBEsol, and then, with r²SCAN+rVV10, the best at each charge that the defect held. A relaxation stops, often at its first step in the second functional, once it is predicted to gain under 4 meV more in the first or 8 meV in the second, and that gain is counted. One that runs out of steps may have up to 50 meV left. The size correction (after Kumagai and Oba) uses a static permittivity of 5.8 to 11.4 by axis.", "Only its likeliest places were calculated, so a lower one may have been missed. Only the nearest neighbours are listed, so longer bonds may be left out. HSE06 often makes so wide a gap too narrow, by a few tenths of an eV or, in the widest, by over 2 eV, so levels may lie further from one edge or both than is given, and one just inside the true gap may be missed. The edges' error also passes into the formation energies of charged states, and of those with a shallow or localised carrier.", "The remaining notes are on the crystal's structure and ground state.", "The gap in r²SCAN+rVV10 is typically 20 to 30% too narrow, by our tests."], "caution": "Some of these results are doubtful; see the notes after them.", "values": {"host_band_gap_eV": 2.85, "stable_charges": [1, -1], "transition_levels": [{"charges": "+1/-1", "above_valence_band_eV": 2.04, "below_conduction_band_eV": 0.81}], "formation_energy_with_fermi_level_at_valence_band_top_eV": {"+1": -0.52, "-1": 3.56}, "formation_energy_with_fermi_level_in_mid_gap_eV": 0.91, "growth_for_these_energies": {"favours_the_defect": "most", "chemical_potentials_from_elements_at_0_K_eV": {"H": -0.71}, "in_equilibrium_with": ["H₂ gas at 1000 K and 1 bar"]}}, "structure": {"cell": {"a": 3.861, "b": 20.722, "c": 6.328}, "sites": [["Y", "4b", 0.25, 0.1698, 0], ["Ga", "4b", 0.25, 0.3834, 0.0646], ["S", "4b", 0.25, 0.0713, 0.7063], ["S", "4b", 0.25, 0.2822, 0.2301], ["S", "4b", 0.25, 0.39, 0.7133]], "relaxed_in": "r²SCAN+rVV10", "starting_structure": "a calculated one from the Alexandria database"}, "ground_state": {"method": "r²SCAN+rVV10", "program": "our DFT code", "energy_above_hull_meV_per_atom": 63, "magnetic_order": "none"}, "notes_on_the_results": {"notes": ["Aligned by the mean electrostatic potential, HSE06's valence-band top lies 0.38 eV below r²SCAN+rVV10's, and its conduction-band bottom 0.24 eV above r²SCAN+rVV10's, whose gap is 2.22 eV with the supercell's settings. Unless it is said below, a deep level stays put while those edges move, so its depth changes by that edge's shift.", "The level (+1/−1) takes more than one electron at once (negative U), and there the charge 0 lies 0.52 eV higher with its electron self-trapped (and its self-interaction taken out).", "At a charge of +1, it has 1 S at 1.32 Å. At a charge of −1, it has 1 Ga at 1.62 Å and 1 Y at 2.18 Å, and one Ga atom has moved 1.0 Å towards it.", "These further numbers aren't settled. The distortion that traps the electron costs 0.56 eV, so that its light would peak at 1.99 eV.", "With the Fermi level at the valence-band top, the formation energy is 2.04 eV at a charge of 0. By these runs that charge is never stable.", "H₂ is taken as no richer than at 1000 K and 1 bar, and all else is at 0 K. Steam and hydrogen's other gaseous compounds are counted only as solids at 0 K, so in a crystal that hydrogen reduces easily the true formation energy is higher. With the Fermi level less than 0.52 eV above the valence-band top its energy is below zero, so it would form until it had pushed the Fermi level back."]}, "run_times": {"this_property": ["Our DFT code, r²SCAN single point, 2 runs (10 atoms): 8 s (36 k-points) and 15 s (144 k-points) on 4 vCPUs (AMD EPYC).", "Our DFT code, r²SCAN single point with band energies, 2 runs (10 atoms, 36 k-points): 12 s (bands at 9 k-points) and 25 s (bands at 61 k-points) on 4 vCPUs (AMD EPYC).", "Our DFT code, HSE06 single point with band energies (10 atoms, 36 k-points, bands at 1 k-point): 29 s on 16 vCPUs (AMD EPYC).", "Our DFT code, r²SCAN single point with band energies (10 atoms, 72 k-points, bands at 4 k-points): 17 s on 4 vCPUs (Intel Xeon).", "Our DFT code, r²SCAN DFPT Γ-point phonons, permittivity and Born charges with their ground state (10 atoms, 60 k-points, further k-points of its own for the field's response): 22 s on 16 vCPUs (AMD EPYC).", "pydefect, finite-size charge corrections, 14 runs: 1 to 3 s each on 4 vCPUs (AMD EPYC), summing to 28 s.", "Its runs, timed or not, include those on the perfect crystal, and any on an element, but not those behind its hull of competing phases."]}}